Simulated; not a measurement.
{"formula": "Y2Cu(SO4)2(TeO3)2", "space_group": "P-1", "property": "lattice thermal conductivity", "of": {"temperature_K": 600}, "method": {"name": "the phonons' Boltzmann equation with three-phonon, four-phonon and isotope scattering but none by spins, and wave-like tunnelling between branches, on forces from r²SCAN", "program": "The DFT code, phono3py 4.13 and FourPhonon 1.3, with our own scripts for the force constants", "known_error": "In our test of r²SCAN near 300 K on 7 crystals with such strongly damped phonons, it was typically a factor of 1.4 from the measured value, and mostly too low. None of those was a metal or a magnet, or held hydrogen."}, "notes": ["The conductivity is a mean over directions, for the perfect lattice as it is at 0 K, whether or not that survives to this temperature.", "The force constants were fitted to the forces in 70 randomly displaced supercells, with Born charges found by perturbation theory with PBEsol+U, on the crystal as relaxed in that, with a U of 7 eV on Cu.", "The forces are those of the antiferromagnetic state that was calculated, at 0 K. Heat that the spins carry is left out, and so is their scattering of phonons. That scattering would lower the lattice's part, above all where the spins are disordered. In our test at 300 K, MnF₂, MnO and MnTe, and NiO and Fe₂O₃ with a U, came out at 0.7 to 1.4 times their measured conductivities, but Cr₂O₃ at 3.4 times.", "The strongest bonds set the cubic forces' share, which says little of a loosely held atom.", "The carriers' medians are weighted by the heat that each mode carries, and that of the free path needn't be the product of the other two. These medians follow whichever modes still carry the heat, so more scattering can raise them.", "Branches are counted from the lowest at each wavevector.", "The phonons' mesh has 315 wavevectors, and a listed mode's share of the heat is that of all its equivalent wavevectors together. The modes nearest Γ also stand for the longer waves that the mesh misses, so their shares, and those of the lowest frequencies, depend on the mesh. The four-phonon rates are sampled at random, so the lifetime and share of a mode that is scattered mostly that way can be far off.", "Tunnelling between branches is in the conductivity, and is left out of the shares of the heat and of the medians.", "The grains' walls are taken to scatter every phonon. The values by axis within one grain have the bulk crystal's tunnelling.", "An element's sites are numbered in the order in which the structure lists them.", "The heat capacity and the diffusivity too are the vibrations' alone.", "Wavevectors q are in the reciprocal axes of the conventional cell.", "The values leave out spin–orbit coupling.", "The remaining notes are on the crystal's structure and ground state.", "r²SCAN can choose the wrong magnetic order, or give one to a crystal that really has none."], "caution": "Some of these results are doubtful; see the notes after them.", "values": {"conductivity_W_per_m_K": 1.4, "conductivity_by_axis_W_per_m_K": {"a": 1.6, "b": 1.1, "c": 1.2}, "principal_conductivities_W_per_m_K": [0.95, 1.4, 1.7], "isotopically_pure_conductivity_W_per_m_K": 1.4, "conductivity_in_100_nm_grains_W_per_m_K": 1.3, "conductivity_by_axis_within_one_100_nm_grain_W_per_m_K": {"a": 1.5, "b": 0.99, "c": 1.1}, "frequency_below_which_heat_is_carried_in_100_nm_grains_cm-1": {"50%": 55, "90%": 415}, "percent_of_heat_by_the_lowest_three_branches_in_100_nm_grains": 66, "lattice_thermal_diffusivity_mm2_per_s": 0.49, "isochoric_heat_capacity_MJ_per_m3_K": 2.76, "heat_carriers": {"median_free_path_nm": 6.6, "median_speed_km_per_s": 2.5, "median_lifetime_ps": 2.5, "percent_of_heat_capacity_that_carries_half_the_heat": 0.82}, "frequency_below_which_heat_is_carried_cm-1": {"50%": 52, "90%": 368}, "percent_of_heat_by_frequency_cm-1": {"0 to 100": 74, "100 to 200": 10, "200 to 300": 5, "300 to 400": 2, "400 to 500": 2, "500 to 600": 1, "600 to 700": 3, "over 700": 3}, "percent_of_heat_by_branch": {"1": 25, "2": 29, "3": 17, "4": 2, "5": 1, "6": 1, "7 to 63": 26}, "modes_that_carry_the_most_heat": [{"branch": 3, "at": "q = (1/9, 0, 0)", "equivalent_wavevectors": 2, "frequency_cm-1": 37, "speed_km_per_s": 4.7, "lifetime_ps": 6.7, "percent_of_heat": 2.8}, {"branch": 2, "at": "q = (1/9, 0, 0)", "equivalent_wavevectors": 2, "frequency_cm-1": 23, "speed_km_per_s": 3.3, "lifetime_ps": 11, "percent_of_heat": 2.2}, {"branch": 3, "at": "q = (0, 0, 1/5)", "equivalent_wavevectors": 2, "frequency_cm-1": 41, "speed_km_per_s": 4.0, "lifetime_ps": 6.7, "percent_of_heat": 2.2}, {"branch": 2, "at": "q = (0, 1/7, 0)", "equivalent_wavevectors": 2, "frequency_cm-1": 20, "speed_km_per_s": 2.9, "lifetime_ps": 16, "percent_of_heat": 2.1}, {"branch": 2, "at": "q = (1/9, 0, 1/5)", "equivalent_wavevectors": 2, "frequency_cm-1": 29, "speed_km_per_s": 3.2, "lifetime_ps": 10, "percent_of_heat": 2.0}, {"branch": 3, "at": "q = (0, 1/7, 0)", "equivalent_wavevectors": 2, "frequency_cm-1": 33, "speed_km_per_s": 4.7, "lifetime_ps": 5.0, "percent_of_heat": 1.9}, {"branch": 1, "at": "q = (0, 0, 1/5)", "equivalent_wavevectors": 2, "frequency_cm-1": 27, "speed_km_per_s": 2.8, "lifetime_ps": 9.5, "percent_of_heat": 1.5}, {"branch": 2, "at": "q = (1/9, 1/7, 1/5)", "equivalent_wavevectors": 2, "frequency_cm-1": 28, "speed_km_per_s": 2.9, "lifetime_ps": 8.8, "percent_of_heat": 1.5}], "heat_capacity_weighted_anharmonic_linewidth_percent_of_frequency": 6.0, "that_linewidth_without_four_phonon_scattering_percent": 3.3, "cubic_forces_at_classical_thermal_displacements_percent_of_harmonic": 19, "four_phonon_percent_of_heat_carrying_phonons_scattering": 26, "tunnelling_percent_of_conductivity": 36}, "structure": {"cell": {"a": 5.162, "b": 7.847, "c": 8.132, "alpha": 62.34, "beta": 74.11, "gamma": 85.26}, "sites": [["Y", "2i", 0.0673, 0.2505, 0.5206], ["Cu", "1a", 0, 0, 0], ["Te", "2i", 0.4925, 0.7279, 0.1528], ["S", "2i", 0.2568, 0.7461, 0.7507], ["O", "2i", 0.1477, 0.5842, 0.7391], ["O", "2i", 0.1415, 0.7436, 0.937], ["O", "2i", 0.1773, 0.9212, 0.5935], ["O", "2i", 0.2528, 0.928, 0.1562], ["O", "2i", 0.2542, 0.56, 0.3885], ["O", "2i", 0.2705, 0.1864, 0.7568], ["O", "2i", 0.4473, 0.2606, 0.2861]], "relaxed_in": "r²SCAN", "starting_structure": "a measured one from the Crystallography Open Database"}, "ground_state": {"method": "r²SCAN", "program": "dft", "energy_above_hull_meV_per_atom": 0, "magnetic_order": "antiferromagnetic"}, "notes_on_the_results": {"notes": ["The direction of the lowest principal value lies 25° from b.", "The conductivity would be 33% higher without four-phonon scattering, and unchanged in the relaxation-time approximation.", "Our own correction for the longest sound waves, which phono3py's mesh samples poorly, gives 10% of the conductivity.", "Tunnelling isn't calculated again for the mean values without four-phonon scattering, with one isotope of each element and in grains, but is held at 0.49 W/(m K).", "By the fitted force constants, the lowest optical mode at Γ is 81 cm⁻¹, with 63% of its kinetic energy on O (28% on O1 and 17% on O7), 16% on Te and 15% on Y; and the lowest mode of the waves that double the cell, at q = (0, 1/2, 1/2), is 37 cm⁻¹, with 51% of its kinetic energy on Te, 22% on O, 14% on Y and 11% on Cu. Under 40 cm⁻¹ the fit can be off by tens of cm⁻¹, and can hide a weak instability.", "At 600 K its phonons are strongly damped. Heat then also shifts their frequencies, which is left out, and can change the value by a third or more.", "A separate calculation of its harmonic spectrum, by frozen waves, found no imaginary mode at its own wavevectors.", "The remaining notes are on the crystal's structure and ground state.", "Without a U, the gap in r²SCAN of a compound with moments on an open d shell can be several times too narrow."]}, "run_times": {"this_property": ["Drawing of randomly displaced supercells: 5 s on 4 vCPUs (Intel Xeon).", "r²SCAN single point, 74 runs (spin-polarised): from 46 s (126 atoms, 4 k-points) to 6.7 min (210 atoms, 9 k-points) on 16 vCPUs (AMD EPYC), summing to 2.6 h.", "PBEsol+U single point, 3 runs (42 atoms, spin-polarised): from 14 s (18 k-points) to 51 s (80 k-points) on 16 vCPUs (AMD EPYC), summing to 79 s.", "PBEsol+U search for the lowest filling of the orbitals (42 atoms, 8 k-points, spin-polarised, light settings): 59 s on 4 vCPUs (AMD EPYC).", "PBEsol+U relaxation (42 atoms, 18 k-points, spin-polarised, 10 steps): 49 s on 16 vCPUs (AMD EPYC).", "PBEsol+U single point with band energies, 2 runs (42 atoms, 80 k-points, spin-polarised): 59 s (bands at 45 k-points) and 84 s (bands at 87 k-points) on 16 vCPUs (AMD EPYC).", "PBEsol+U DFPT permittivity and Born charges with their ground state (42 atoms, 32 k-points, 32-point k-mesh for the field's response in a reduced basis, spin-polarised): 9.6 min on 32 vCPUs (AMD EPYC).", "phono3py and FourPhonon, phonon Boltzmann transport with three-phonon scattering and randomly sampled four-phonon processes, after a fit of force constants to given forces (21 atoms, 315 three-phonon q-points): 18 min on 16 vCPUs (Intel Xeon).", "Together these used 52 vCPU-hours."]}}